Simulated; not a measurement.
{"material": "amorphous SiO₂/largely crystalline HfO₂ with an oxide layer of 75% Sr and 25% Ti", "family": "dipole layers between amorphous silica and largely crystalline hafnia", "design": {"dopant": "Ti", "codopant": "Sr", "share": 75}, "added_cations_1e14_per_cm2": {"Sr": 5.44, "Ti": 1.81}, "method": "Learned potentials made this structure. NEP89 quenched the two films, and PET-MAD relaxed them, and then, with every mass set to 25 u, melted the middle of the stack at 5000 K, held it at 3200 K for 4.5 ps, cooled it to 1400 K in 9 ps and then to 100 K, and relaxed it. r²SCAN at 500 eV (PAW, Γ point, dipole correction) then relaxed it for up to 12 steps, towards 0.12 eV/Å. Atoms tagged 0 stayed where the potentials put them, and those tagged 2 moved as one body. The undoped stacks' and crystalline oxides' values were calculated beforehand in the DFT code, with the same PAW files. A threshold shift is the vacuum step of a blank, which is the same stack with a layer of HfO₂, less this stack's.", "check_against_measurements": "This method missed its check: for six elements, differences between mean shifts were 0.32 V off, where 0.25 was allowed and predicting no change gives 0.44. That supports a large change's direction, and not its size. The other quantities are unchecked. Measured with Sr alone, in other stacks: the most negative of five caps of unknown dose (Kirsch et al., Applied Physics Letters, 2008), whose shifts were 0.25 to 0.6 V in size (Sivasubramani et al., VLSI Symposium 2007). Measured with Ti alone, in other stacks: about +0.25 V for 1 nm of its oxide (Maeng et al., Applied Physics Letters 96, 082905, 2010).", "limits": "There is no silicon channel, gate metal or fixed charge, and the layer was put at the interface by hand. The potentials have no explicit long-range electrostatics. PET-MAD's energies favour large dipoles more than r²SCAN's do, so it probably exaggerates differences between layers. The slab's free faces can set its gap. The melt's height is fixed by an assumed volume for each oxide, which the added thickness mostly repeats.", "note": "This is one small glass. Its step scatters from glass to glass by 0.6 to 1.2 V, depending on the layer, so only the mean of many is a prediction. A state's shares are as the DFT code divides it among the atoms, and another division would give other shares.", "zero_of_the_shifts": "The blank only adds HfO₂ to HfO₂, which should shift nothing, yet its vacuum step lies 0.26 ± 0.05 V from that of the stack with no layer, for an unknown cause. So the zero of these shifts is unsure by about that much, and those from the blank were mostly more negative than the measured ones.", "threshold_shift_of_all_cells_V": {"mean": -0.927, "standard_error": 0.08, "cells": 128, "mean_from_the_stack_with_no_layer": -0.662}, "r2SCAN": {"vacuum_step_hafnia_less_silica_eV": -0.57, "slab_gap_eV": 3.832, "highest_filled_state_shares": {"O": 0.95, "Si": 0.0, "Hf": 0.05, "Sr": 0.0, "Ti": 0.0}, "lowest_empty_state_shares": {"O": 0.24, "Si": 0.01, "Hf": 0.04, "Sr": 0.01, "Ti": 0.7}, "threshold_shift_V": -1.284, "largest_force_left_eV_per_angstrom": 0.076, "dopants": {"Sr": {"effective_coordination_number": 5.56, "oxygen_bond_angstrom": 2.577, "share_of_its_oxygens_on_Si": 0.44, "share_of_its_oxygens_on_Hf": 0.66}, "Ti": {"effective_coordination_number": 4.19, "oxygen_bond_angstrom": 1.851, "share_of_its_oxygens_on_Si": 0.25, "share_of_its_oxygens_on_Hf": 0.5}}, "Si_O_Si_bridges": 44, "oxygens_on_one_Si": 9, "O_O_bonds": 0}, "structure_from_the_learned_potentials": {"cell_angstrom": [10.5, 10.5, 29.0], "elements": "O O O O O O O O O O Si O O Si O Si O Si Si Si O O Si O Si Si O O O O O O O O O Si Si Si Si O O O O Si Si Si Si O O O O O O Si O Si Si Si O Si Si O O O Si O O O O O O O Hf O O Hf O O O Hf Hf O Hf O Hf Hf Hf Hf O Hf O O Hf O O O Hf Hf Hf O O O O O O O O O O O O Hf Hf O Hf Hf O O O Hf O O Hf O O O O O Hf O O O O O O Hf O O Hf O O O O Hf Sr Sr O Sr Ti O O O O O Sr Sr O O Ti Sr O O", "tags": "000000101001100110010111001110000001011111110011010100101011101010111111111211222211112211212122112222211112221211221211111121212122122122112222111111111111111111", "positions_angstrom": [[5.554, 1.892, 6.174], [6.562, 4.452, 5.666], [10.26, 9.547, 7.612], [0.335, 1.472, 8.73], [4.855, 10.169, 7.539], [3.696, 0.195, 5.198], [8.91, 5.869, 11.678], [0.95, 10.071, 5.285], [0.255, 9.537, 14.531], [6.982, 8.707, 7.64], [5.445, 3.518, 6.468], [6.23, 8.38, 14.886], [4.535, 0.531, 11.409], [2.313, 3.588, 6.102], [0.058, 5.784, 7.877], [3.33, 7.772, 9.423], [9.813, 7.019, 13.602], [0.138, 5.9, 6.263], [1.889, 1.726, 8.334], [5.297, 7.874, 13.624], [4.656, 7.613, 8.444], [2.037, 7.323, 8.58], [10.426, 7.991, 14.819], [8.087, 3.942, 9.747], [2.177, 0.62, 5.658], [10.296, 10.442, 8.94], [7.412, 3.951, 12.388], [1.987, 0.063, 11.91], [9.163, 2.107, 11.914], [8.821, 9.131, 5.581], [3.919, 3.954, 6.01], [5.776, 3.847, 8.058], [0.394, 7.495, 5.913], [2.238, 0.575, 7.266], [6.264, 9.827, 5.398], [5.85, 10.063, 11.346], [7.304, 8.705, 6.026], [3.123, 0.221, 10.68], [0.927, 6.244, 9.149], [0.87, 8.122, 12.156], [8.875, 0.31, 9.701], [6.488, 5.563, 10.243], [3.296, 9.351, 9.845], [2.54, 5.61, 11.291], [7.601, 5.665, 6.108], [6.919, 4.729, 8.862], [8.706, 0.68, 11.269], [5.68, 8.9, 12.419], [7.612, 5.646, 7.731], [3.346, 6.956, 10.832], [9.173, 5.46, 5.662], [9.713, 10.17, 12.088], [2.057, 3.175, 7.65], [10.387, 9.056, 6.069], [0.679, 9.642, 9.997], [5.102, 0.3, 6.054], [8.486, 3.005, 13.193], [5.566, 8.991, 8.404], [1.859, 5.066, 9.877], [0.66, 9.575, 11.617], [7.773, 4.897, 11.106], [7.103, 7.134, 5.571], [3.72, 7.904, 13.954], [1.957, 2.213, 5.236], [10.369, 6.695, 11.988], [1.336, 4.87, 5.752], [6.017, 9.483, 9.867], [9.865, 1.639, 18.064], [3.5, 4.644, 12.137], [0.008, 6.891, 10.273], [2.736, 1.477, 9.718], [7.194, 0.38, 11.758], [1.249, 2.584, 18.424], [2.742, 4.796, 14.729], [8.331, 7.139, 20.099], [1.254, 7.187, 22.27], [5.765, 6.364, 13.194], [10.305, 4.081, 18.66], [8.253, 5.821, 23.746], [10.004, 4.522, 23.374], [4.756, 1.938, 22.273], [4.756, 5.818, 23.742], [8.754, 8.4, 17.998], [3.765, 8.777, 16.539], [9.91, 5.813, 19.619], [5.746, 9.354, 16.776], [6.502, 9.771, 23.372], [6.506, 4.525, 23.373], [7.814, 3.743, 16.527], [6.55, 0.574, 19.64], [6.502, 8.298, 21.98], [2.808, 6.296, 17.724], [1.253, 1.936, 22.274], [8.088, 9.767, 19.596], [1.252, 8.627, 23.795], [8.252, 0.569, 23.749], [8.373, 3.102, 18.373], [9.833, 0.365, 19.67], [10.002, 9.772, 23.373], [3.004, 3.048, 21.988], [10.004, 3.048, 21.986], [8.25, 8.628, 23.792], [4.757, 3.378, 23.799], [5.343, 3.544, 14.269], [10.48, 9.334, 18.638], [4.692, 7.102, 20.137], [2.648, 3.858, 19.255], [4.75, 0.569, 23.744], [10.004, 8.298, 21.983], [3.004, 8.299, 21.982], [2.664, 1.978, 14.323], [8.253, 7.186, 22.267], [3.132, 5.818, 19.571], [6.768, 7.356, 17.819], [4.753, 7.187, 22.268], [3.005, 4.522, 23.375], [1.105, 1.428, 20.106], [1.254, 5.817, 23.743], [5.301, 9.894, 18.672], [4.418, 2.889, 18.635], [7.705, 2.027, 14.238], [5.68, 0.577, 15.732], [3.19, 6.964, 15.919], [1.269, 6.639, 20.106], [8.254, 3.379, 23.799], [8.249, 1.837, 20.118], [10.001, 5.769, 21.787], [1.39, 3.217, 16.482], [8.254, 1.936, 22.274], [1.218, 7.207, 15.434], [1.253, 3.376, 23.802], [2.996, 0.52, 21.788], [5.072, 4.772, 19.112], [3.004, 5.771, 21.788], [9.999, 0.52, 21.789], [6.485, 6.227, 19.505], [4.753, 8.626, 23.796], [6.501, 0.52, 21.788], [6.308, 2.47, 15.755], [4.841, 1.688, 20.181], [1.25, 0.568, 23.747], [6.505, 5.77, 21.785], [6.506, 3.049, 21.985], [3.002, 9.774, 23.373], [7.262, 6.198, 15.506], [1.261, 3.14, 12.683], [7.712, 9.81, 16.967], [8.238, 10.092, 14.594], [2.955, 3.171, 15.572], [9.728, 3.748, 13.876], [6.497, 2.084, 18.125], [2.951, 1.547, 18.019], [7.921, 4.725, 19.411], [4.846, 5.912, 15.509], [2.976, 10.05, 19.445], [0.004, 5.054, 15.932], [1.163, 5.641, 12.237], [4.549, 3.165, 16.622], [4.537, 5.038, 13.814], [2.626, 10.078, 14.601], [9.127, 7.95, 15.828], [9.686, 6.583, 17.853]]}, "structure_after_r2SCAN": {"cell_angstrom": [10.5, 10.5, 29.0], "elements": "O O O O O O O O O O Si O O Si O Si O Si Si Si O O Si O Si Si O O O O O O O O O Si Si Si Si O O O O Si Si Si Si O O O O O O Si O Si Si Si O Si Si O O O Si O O O O O O O Hf O O Hf O O O Hf Hf O Hf O Hf Hf Hf Hf O Hf O O Hf O O O Hf Hf Hf O O O O O O O O O O O O Hf Hf O Hf Hf O O O Hf O O Hf O O O O O Hf O O O O O O Hf O O Hf O O O O Hf Sr Sr O Sr Ti O O O O O Sr Sr O O Ti Sr O O", "tags": "000000101001100110010111001110000001011111110011010100101011101010111111111211222211112211212122112222211112221211221211111121212122122122112222111111111111111111", "positions_angstrom": [[5.554, 1.892, 6.174], [6.562, 4.452, 5.666], [10.26, 9.547, 7.612], [0.335, 1.472, 8.73], [4.855, 10.169, 7.539], [3.696, 0.195, 5.198], [9.112, 5.496, 11.581], [0.95, 10.071, 5.285], [0.124, 9.333, 14.605], [6.982, 8.707, 7.64], [5.445, 3.518, 6.468], [6.115, 8.01, 14.758], [4.538, 0.452, 11.438], [2.313, 3.588, 6.102], [0.058, 5.784, 7.877], [3.338, 7.732, 9.427], [9.645, 7.057, 13.356], [0.138, 5.9, 6.263], [1.889, 1.726, 8.334], [5.195, 7.566, 13.473], [4.656, 7.613, 8.444], [2.028, 7.325, 8.586], [10.287, 7.772, 14.724], [8.035, 3.801, 9.674], [2.177, 0.62, 5.658], [10.296, 10.442, 8.94], [7.369, 3.78, 12.346], [1.966, 0.015, 11.882], [9.126, 1.95, 11.916], [8.821, 9.131, 5.581], [3.919, 3.954, 6.01], [5.776, 3.847, 8.058], [0.394, 7.495, 5.913], [2.238, 0.575, 7.266], [6.264, 9.827, 5.398], [5.809, 9.926, 11.368], [7.304, 8.705, 6.026], [3.121, 0.184, 10.69], [0.903, 6.265, 9.14], [0.981, 8.047, 12.122], [8.864, 0.248, 9.696], [6.59, 5.535, 10.271], [3.302, 9.296, 9.884], [2.528, 5.507, 11.226], [7.601, 5.665, 6.108], [6.919, 4.729, 8.862], [8.689, 0.516, 11.28], [5.567, 8.686, 12.34], [7.612, 5.646, 7.731], [3.388, 6.825, 10.777], [9.173, 5.46, 5.662], [9.717, 10.005, 12.054], [2.057, 3.175, 7.65], [10.387, 9.056, 6.069], [0.697, 9.617, 9.957], [5.102, 0.3, 6.054], [8.396, 2.806, 13.187], [5.566, 8.991, 8.404], [1.78, 5.044, 9.827], [0.685, 9.479, 11.568], [7.827, 4.709, 11.074], [7.103, 7.134, 5.571], [3.618, 7.564, 13.81], [1.957, 2.213, 5.236], [10.387, 6.613, 11.91], [1.336, 4.87, 5.752], [6.024, 9.459, 9.86], [9.617, 1.202, 17.864], [3.433, 4.426, 11.98], [-0.046, 6.936, 10.239], [2.746, 1.437, 9.711], [7.199, 0.152, 11.81], [1.003, 2.127, 18.214], [2.585, 4.48, 14.541], [8.044, 6.683, 19.924], [0.967, 6.702, 22.076], [5.673, 6.061, 13.045], [10.062, 3.642, 18.475], [7.967, 5.336, 23.552], [9.717, 4.036, 23.181], [4.47, 1.452, 22.079], [4.47, 5.333, 23.548], [8.512, 7.978, 17.874], [3.569, 8.366, 16.411], [9.614, 5.338, 19.461], [5.559, 8.964, 16.598], [6.215, 9.285, 23.178], [6.22, 4.04, 23.179], [7.529, 3.374, 16.404], [6.298, 0.136, 19.458], [6.216, 7.813, 21.786], [2.51, 5.801, 17.479], [0.966, 1.451, 22.08], [7.844, 9.325, 19.436], [0.966, 8.142, 23.601], [7.965, 0.083, 23.555], [8.127, 2.669, 18.195], [9.582, -0.062, 19.485], [9.715, 9.287, 23.179], [2.718, 2.562, 21.794], [9.717, 2.563, 21.793], [7.964, 8.142, 23.598], [4.471, 2.893, 23.605], [5.225, 3.207, 14.094], [10.253, 8.89, 18.498], [4.398, 6.639, 19.929], [2.394, 3.393, 19.066], [4.464, 0.083, 23.551], [9.717, 7.812, 21.789], [2.717, 7.814, 21.789], [2.483, 1.689, 14.161], [7.967, 6.701, 22.074], [2.844, 5.354, 19.358], [6.533, 6.938, 17.647], [4.466, 6.701, 22.074], [2.718, 4.036, 23.181], [0.845, 0.986, 19.912], [0.968, 5.332, 23.549], [5.069, 9.459, 18.489], [4.166, 2.436, 18.449], [7.6, 1.76, 14.146], [5.482, 0.184, 15.521], [3.013, 6.584, 15.732], [0.991, 6.16, 19.907], [7.968, 2.894, 23.605], [7.989, 1.393, 19.926], [9.714, 5.284, 21.593], [1.2, 2.868, 16.323], [7.967, 1.45, 22.08], [1.069, 6.892, 15.198], [0.966, 2.89, 23.608], [2.71, 0.035, 21.594], [4.804, 4.326, 18.897], [2.717, 5.286, 21.594], [9.713, 0.034, 21.595], [6.203, 5.776, 19.312], [4.467, 8.141, 23.602], [6.214, 0.035, 21.594], [6.099, 2.093, 15.592], [4.576, 1.232, 19.985], [0.964, 0.082, 23.553], [6.219, 5.285, 21.591], [6.22, 2.564, 21.791], [2.716, 9.288, 23.179], [7.124, 5.804, 15.383], [1.124, 3.064, 12.622], [7.507, 9.419, 16.831], [8.102, 9.773, 14.483], [2.762, 2.861, 15.415], [9.591, 3.579, 13.916], [6.251, 1.64, 17.932], [2.702, 1.092, 17.8], [7.66, 4.272, 19.251], [4.698, 5.558, 15.357], [2.724, 9.565, 19.222], [-0.066, 4.805, 15.956], [1.189, 5.593, 12.201], [4.34, 2.762, 16.447], [4.444, 4.721, 13.663], [2.508, 9.782, 14.504], [8.995, 7.581, 15.713], [9.408, 6.147, 17.712]]}, "run_times": ["melt and quench of 2 cells with the learned potential PET-MAD, 64 runs (162 atoms): 2,042 to 5,028 s each on 4 vCPUs (AMD EPYC, Intel Xeon).", "r²SCAN relaxation, 128 runs (162 atoms): 118 to 1,230 s each on 16 vCPUs (AMD EPYC, Intel Xeon).", "HSE06 single point, 4 runs (162 atoms): 370 to 527 s each on 16 vCPUs (AMD EPYC)."]}